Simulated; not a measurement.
{"formula": "AgO", "space_group": "I4_1/a", "property": "electric field gradients and quadrupole couplings", "method": {"name": "r²SCAN", "program": "dft", "known_error": "In our tests on 74 crystals, 83 quadrupole couplings of various elements lay typically 10% from the measured ones, and within 25% four times in five, though small ones can be far off."}, "notes": ["The gradients are for atoms at rest. Vzz is the tensor's principal value of largest size. A coupling is the size of eQVzz/h, for the isotope's tabulated quadrupole moment Q (Stone, IAEA, INDC(NDS)-0833, 2021). A site's number counts its element's sites in the structure's order."], "caution": "The crystal's structure or ground state is in some doubt; see the notes after the results.", "values": {"sites": {"Ag1": {"Vzz_1e21_V_per_m2": -4.51, "asymmetry": 0.32}, "Ag2": {"Vzz_1e21_V_per_m2": -15.0, "asymmetry": 0.21}, "O": {"Vzz_1e21_V_per_m2": -9.88, "asymmetry": 0.43, "Vzz_axis": "at 82° to its shortest bond (to Ag)", "isotope": "17O", "quadrupole_coupling_size_MHz": 6.11, "highest_NQR_line_MHz": 1.77}}}, "structure": {"origin_choice": 2, "cell": {"a": 6.829, "c": 9.225}, "sites": [["Ag", "8c", 0, 0, 0], ["Ag", "8d", 0, 0, 0.5], ["O", "16f", 0.0836, 0.009, 0.2112]], "relaxed_in": "r²SCAN", "starting_structure": "a measured one from the Crystallography Open Database"}, "ground_state": {"method": "r²SCAN", "program": "dft", "energy_above_hull_meV_per_atom": 0, "magnetic_order": "none"}, "notes_on_the_results": {"notes": ["By Löwdin's projections, O's p orbital along the axis of Vzz holds 1.82 electrons, and the two across it 1.58 each on average. These counts move charge from anions to cations, so they compare only between sites with like neighbours, and to about 0.03 electron. In our tests such counts followed large changes of a gradient, but not always those of about 10%.", "The remaining notes are on the crystal's structure and ground state.", "In r²SCAN, a gap as narrow as this crystal's is often half the real one, or less."]}, "run_times": {"this_property": ["r²SCAN single point with electric field gradients (16 atoms, 192 k-points): 13 s on 4 vCPUs (AMD EPYC).", "r²SCAN single point (16 atoms, 192 k-points): 20 s on 4 vCPUs (AMD EPYC).", "Together these used 2.2 vCPU-minutes."]}}